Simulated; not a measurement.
{"formula": "C11H4O3S2", "space_group": "P2_1", "property": "refractive index and optical absorption", "method": {"name": "r²SCAN+rVV10 by independent particles, moved to HSE06's gap, without excitons, local fields, phonons or spin–orbit coupling", "program": "dft", "known_error": "In our tests on three crystals of molecules or rare-gas atoms the refractive index was 6 to 9% too high, partly because their relaxed cells are denser than the measured ones."}, "notes": ["Local fields, which are strong in a molecule or a molecular ion, would lower the index most along its bonds, and can halve the birefringence, though they hardly changed a carbonate's.", "The onsets rest on HSE06's gap, which is too narrow in such crystals, and leave out excitons, which lower a real edge and so take back much of that error, or reverse it. In our two tests, that gap lay 0.3 and 0.4 eV above the measured edge of absorption.", "Coordinates of k are in the reciprocal axes of the conventional cell."], "caution": "The crystal's structure or ground state is in some doubt; see the notes after the results.", "structure": {"cell": {"a": 3.671, "b": 10.404, "c": 12.287, "beta": 97.96}, "sites": [["C", "2a", 0.0162, 0, 0.1633], ["C", "2a", 0.106, 0.8667, 0.1845], ["C", "2a", 0.1637, 0.653, 0.2681], ["C", "2a", 0.2087, 0.5228, 0.3097], ["C", "2a", 0.2312, 0.778, 0.1138], ["C", "2a", 0.262, 0.6565, 0.1617], ["C", "2a", 0.3037, 0.2983, 0.3651], ["C", "2a", 0.3039, 0.1786, 0.4232], ["C", "2a", 0.3371, 0.4459, 0.2292], ["C", "2a", 0.3826, 0.526, 0.1323], ["C", "2a", 0.3935, 0.3181, 0.2603], ["H", "2a", 0.0977, 0.0386, 0.0868], ["H", "2a", 0.2924, 0.8036, 0.0328], ["H", "2a", 0.4268, 0.0968, 0.3841], ["H", "2a", 0.4964, 0.2422, 0.2125], ["O", "2a", 0.1412, 0.5667, 0.7752], ["O", "2a", 0.1765, 0.1659, 0.5099], ["O", "2a", 0.499, 0.9929, 0.9512], ["S", "2a", 0.0348, 0.7995, 0.3095], ["S", "2a", 0.1542, 0.4379, 0.4237]], "relaxed_in": "r²SCAN+rVV10", "starting_structure": "a measured one from the Crystallography Open Database"}, "values": {"refractive_index_at_long_wavelengths": 2.18, "electronic_permittivity": 4.92, "refractive_index_at_589_nm": 2.38, "refractive_index_at_589_nm_by_polarisation": {"at 23° from a": 1.58, "at 15° from c": 2.48, "along b": 3.07}, "birefringence_at_long_wavelengths": 0.962, "birefringence_at_589_nm": 1.487, "abbe_number": null, "onset_of_direct_absorption_at_1_per_μm_eV": 1.79, "onset_above_band_gap_eV": 0.01, "onset_of_direct_absorption_at_10_per_μm_eV": 2.05, "direct_absorption_at_589_nm_per_μm": 11, "efficiency_of_an_ideal_solar_cell_0.5_μm_thick_by_direct_absorption_percent": 27.1}, "ground_state": {"method": "r²SCAN+rVV10", "program": "dft", "energy_above_hull_meV_per_atom": 327, "magnetic_order": "none"}, "notes_on_the_results": {"notes": ["Every transition is moved up by 0.53 eV, which makes the least direct gap 1.78 eV, as in HSE06. That is also its band gap.", "The transition across r²SCAN+rVV10's least direct gap, at the zone-boundary point k = (0, 0, 0.5), is weak: its Kane energy 2|p|²/m is 0.46 eV, as a mean over polarisations. The first transition at that point whose mean Kane energy is 1 eV or more lies 1.10 eV higher.", "Some polarisation reaches 1 per μm at 1.78 eV, and at 1.95 eV all of them do, a spread of 0.17 eV. The first polarisation lies along b and the last at 38° from a, 90° apart.", "Up to 9 eV, the mean ε₂, smoothed by 0.1 eV, has peaks of 7.6 at 3.8 eV, 1.7 at 5.2 eV, 1.3 at 6.5 eV and 2.4 at 7.4 eV.", "Light of 589 nm lies above the direct gap, so the index there is the real part of a complex one, which we haven't tested and which can change fast with the wavelength. The mean index doesn't rise from 656 nm to 486, where it is 2.65 and 2.53, so it has no Abbe number.", "The mean indices, the absorption, its onsets and the efficiency are from n and k averaged over the three principal polarisations, whose permittivities are the eigenvalues of the complex tensor. The electronic permittivity is the mean of those eigenvalues in the static limit, and so needn't be the mean index squared. At 589 nm the three polarisations have indices of 1.60, 2.47 and 3.07, and coefficients 4πk/λ of 5.7, 3.1 and 23 per μm. The onsets that are given for single polarisations are for linear ones, which needn't be these. Where the polarisations differ much, a real film or powder can be far from their mean, depending on its grains' size and orientation.", "Sunlight (AM1.5G) offers 20.2 mA/cm² above the band gap of 1.78 eV, of which a film 500 nm thick on a mirror, with no reflection at its front, absorbs 19.9. With only the radiative loss of a perfect absorber with that gap, a film's efficiency would be 27.1%.", "The remaining notes are on the crystal's structure and ground state.", "In our tests on crystals of molecules, so narrow a gap in r²SCAN+rVV10 was typically 25 to 40% narrower than HSE06's, which may itself be too narrow."]}, "run_times": {"this_property": ["HSE06 single point with band energies (40 atoms, 40 k-points, bands at 4 k-points): 61 s on 32 vCPUs (Intel Xeon).", "r²SCAN+rVV10 single point with independent-particle optics (40 atoms, 40 k-points, 20-point k-mesh for the optics, 184 bands, k·p interpolation between the k-points): 42 s on 16 vCPUs (Intel Xeon).", "r²SCAN+rVV10 single point with independent-particle optics (40 atoms, 40 k-points, 1 k-point for the optics, 50 empty bands): 30 s on 16 vCPUs (Intel Xeon).", "Together these used 52 vCPU-minutes."]}}